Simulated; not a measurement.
{"title": "On bare wurtzite ZnO(10-10), one Zn atom takes 1 SCH₃", "sort": "removal by an acid", "process": "A model of a step in thermal atomic layer etching. Materials and reagents are varied systematically, so this pair needn't be a known or workable etch.", "surface": "bare wurtzite ZnO(10-10). The reacting atom is one of the top Zn atoms, chosen for its low coordination. It starts with 3 O as neighbours.", "notation": "Each energy is that of its equation's right side less the left, so it's negative where energy is released. What isn't in square brackets is a gas.", "series": [{"series": "On oxides, a metal atom takes 1 SCH₃", "what_changes": "the surface", "here": "bare wurtzite ZnO(10-10)"}, {"series": "On bare wurtzite ZnO(10-10), one Zn atom takes 1 of an anionic ligand", "what_changes": "the ligand", "here": "SCH₃"}, {"series": "On bare wurtzite ZnO(10-10), one Zn atom takes one SCH₃ after another", "what_changes": "their number", "here": 1}], "method": {"slab": "The slab was cut from the bulk crystal, with 4 bilayers, of which the lowest 2 are held. Its back is bare and relaxed. For this record DFT relaxed all but the 64 held atoms of the slab's 128 (Zn₆₄O₆₄), in a periodic cell of 12.23 by 12.23 Å at 116° (1.34 nm²) that is 30 Å high.", "dft": "Plane-wave PAW DFT in our DFT code, with a cutoff of 570 eV (around which the plane waves fade out), the Γ point alone, Gaussian smearing of 0.02 eV and a dipole correction. Each gas is one molecule in a box, at the same cutoff. Structures were converged on r²SCAN+rVV10's own forces, to 0.03 eV/Å unless a doubt says otherwise, by our optimiser, in which a learned potential only chooses the next point. Each energy is then a single point with a search for lower electronic states, magnetic ones included. The values in HSE06-D3(BJ), rev-vdW-DF2, RPBE and ωB97M-V are such single points on r²SCAN+rVV10's structures, and not those methods' own minima or saddles. RPBE has no dispersion term, so can put a state that dispersion binds, as it does a large adsorbed molecule, far too high.", "search": "Each changed surface was searched with the potential PET-MAD-S 1.6, learned from r²SCAN without spin, with D3(BJ) added, in 432 relaxations from random starts, short hot dynamics, ligands placed anew, hops of anions and hops of protons. Only forms in which every ligand is whole and bonded to the reacting atom, and no other metal atom has moved by over 1.6 Å, were counted. Those counts include a deeper search, from new starts and with more moves of anions, for the surface with 1 SCH₃ on its Zn atom and 1 H on its O atoms. Molecules' shapes and spins were searched with the learned potential OrbMol-v2. DFT relaxed the lowest one or few of each, and its own lowest is given. A lower form may exist."}, "known_errors": ["This sort missed our check against whether acetylacetone etches oxide powders continuously, a little or not at all, which tests only an order. Over 9 cases, the energy of an atom's whole removal from one flat face in r²SCAN+rVV10 put 7 of 20 like pairs (35%) in the measured order, where the mark was 75% and chance gives 50%. So these energies alone don't tell which oxides an acid etches. No other acid was tested. Split afterwards, 4 of 6 pairs of one valence were right, but only 3 of the other 14. The likely reason is that these energies lack the entropy of the gas that is used up, and so favour a metal that takes more ligands.", "A search with twice the effort and another seed led DFT to a form of one of the changed surfaces over 0.1 eV lower in 11 of 46 repeated cases (by up to 1.33 eV). Those repeats were made without any deeper search. On halides, slabs with 1.5 to 2.1 times the atoms changed 12 cases' energies by 0.076 eV on average (2.1% of their mean size), and by at most 0.22. VASP, on the same structures and where it found the same total moments, changed 26 cases' energies by 0.035 eV on average (1.3% of their mean size), and by at most 0.18. A finer k-mesh changed 24 cases' energies by 0.007 eV on average (0.2% of their mean size), and by at most 0.08.", "With two or more ligands on the atom, one search alone can miss a far lower form. ", "Molecules and crystals passed our check of the changes between like cases, against measured or tabulated enthalpies, which include the vibrations that these energies lack. r²SCAN+rVV10's mean errors, with their shares of the enthalpies' mean size, were 0.17 eV (5%) for 19 sublimations of halides, 0.10 eV (9%) for 13 gaseous dimers and adducts, 0.31 eV (33%) for 9 gas reactions that each exchange two to four F for Cl (half of it from InF₃ alone) and 0.33 eV (35%) for 4 reactions that form gaseous acetylacetonates. In the first two groups its values mostly lie above the enthalpies. On r²SCAN+rVV10's structures the four shares were 4, 8, 50 and 52% in HSE06-D3(BJ); 11, 10, 39 and 46% in rev-vdW-DF2; 43, 42, 41 and 53% in RPBE; 4, 5, 35 and 24% in ωB97M-V.", "Energies are electronic ones, extrapolated to no smearing, with no zero-point, thermal or entropy terms and no spin–orbit coupling. They hold for this slab and coverage, and the slab's size wasn't varied for this case.", "These are differences between minima. No barrier was calculated, nor any decomposition of the ligands, and each gas is the one written molecule, though some would condense or form larger ones."], "values": [{"quantity": "energy to take up the last ligand from its acid", "definition": "[the starting surface] + CH₃SH → [the surface with 1 SCH₃ on its Zn atom and 1 H on its O atoms]", "eV": {"r²SCAN+rVV10": -2.03, "HSE06-D3(BJ)": -2.09, "rev-vdW-DF2": -1.86, "RPBE": -1.32, "ωB97M-V": -2.03}, "agreement": "The 4 methods with dispersion agree on the sign, and span 0.23 eV, or 11% of r²SCAN+rVV10's value. RPBE, without dispersion, has the same sign as r²SCAN+rVV10."}], "states": {"about": "All of these are r²SCAN+rVV10's, unless a key names another method. An atom's number is its place in the cell, and a bonded neighbour is any atom within about 1.3 times the sum of the covalent radii. A slab's gap and edges are those of the whole thin slab at its k-points, surface states and underside included, so they aren't the material's own. The dipole is the whole cell's, and is positive where its positive end is on top. Numbers differ from state to state. Positions are those of the reacting atom, its ligands and their bonded neighbours, or of the atoms around a vacancy, with the vacuum along +z.", "each": [{"state": "the starting surface", "formula": "Zn₆₄O₆₄", "bonded_neighbours_Å": {"Zn115": "O123 1.84, O107 1.91, O110 1.91"}, "bonds_that_tie_it_to_the_surface_Å": {"Zn115": [1.84, 1.91, 1.91]}, "bader_charges_e": {"Zn115": 1.25}, "gap_eV": {"r²SCAN+rVV10": 1.26, "HSE06-D3(BJ)": 2.55}, "band_edges_from_the_vacuum_eV": {"r²SCAN+rVV10": {"highest_filled": -5.91, "lowest_empty": -4.65}, "HSE06-D3(BJ)": {"highest_filled": -6.72, "lowest_empty": -4.17}}, "dipole_e_Å": -0.02, "positions_Å": "O107 -3.77 9.94 14.35; O110 -5.47 7.20 14.35; Zn115 -3.92 8.13 14.97; O123 -2.39 7.18 15.32"}, {"state": "the surface with 1 SCH₃ on its Zn atom and 1 H on its O atoms", "formula": "Zn₆₄CH₄SO₆₄", "other_starts_relaxed_by_dft_lie_higher_by_eV": [0.06, 0.06, 0.42], "bonded_neighbours_Å": {"Zn115": "O107 1.95, O110 1.96, O123 2.11, S129 2.32", "H134": "O123 0.97"}, "bonds_that_tie_it_to_the_surface_Å": {"Zn115": [1.95, 1.96, 2.11]}, "ligands'_bonds_to_metal_atoms_Å": ["SCH₃: S129–Zn115 2.32, S129–Zn118 2.40"], "rise_from_its_starting_place_Å": 0.43, "bader_charges_e": {"Zn115": 1.2, "S129": -0.5, "sum over the ligands": -0.42}, "gap_eV": {"r²SCAN+rVV10": 1.29, "HSE06-D3(BJ)": 2.46}, "band_edges_from_the_vacuum_eV": {"r²SCAN+rVV10": {"highest_filled": -5.68, "lowest_empty": -4.39}, "HSE06-D3(BJ)": {"highest_filled": -6.42, "lowest_empty": -3.96}}, "dipole_e_Å": 0.16, "positions_Å": "O107 -3.79 9.85 14.46; O110 -5.48 7.18 14.20; Zn115 -4.31 8.21 15.40; Zn118 -5.65 5.59 15.42; O123 -2.45 7.20 15.29; S129 -5.09 7.05 17.25; C130 -6.55 7.94 17.90; H131 -6.75 7.54 18.89; H132 -6.32 9.00 17.96; H133 -7.40 7.79 17.24; H134 -2.25 7.02 16.21"}, {"state": "CH₃SH", "formula": "CH₄S", "bonded_neighbours_Å": {"H1": "S2 1.34"}, "bader_charges_e": {"H1": -0.06, "S2": 0.02}}]}, "run_times": ["r²SCAN+rVV10 relaxation in our DFT code, with the learned potential PET-MAD choosing the steps, 5 runs (128 to 134 atoms): 30 to 136 s each on 16 vCPUs (AMD EPYC).", "r²SCAN+rVV10 single point in our DFT code, with a search for lower electronic states, 5 runs (128 to 134 atoms): 71 to 200 s each on 16 vCPUs (AMD EPYC, Intel Xeon, Intel Xeon 6975P-C).", "search for low forms with the learned potential PET-MAD and D3(BJ), 3 runs (129 to 134 atoms): 1,502 to 1,742 s each on 16 vCPUs (AMD EPYC, Intel Xeon).", "search for low forms with the learned potential PET-MAD and D3(BJ), 2 runs (128 to 129 atoms): 1,570 to 2,413 s each on 32 vCPUs (AMD EPYC).", "rev-vdW-DF2 single point in our DFT code, with a search for lower electronic states, 2 runs (128 to 134 atoms): 40 to 170 s each on 16 vCPUs (AMD EPYC).", "RPBE single point in our DFT code, with a search for lower electronic states, 2 runs (128 to 134 atoms): 31 to 106 s each on 16 vCPUs (AMD EPYC, Intel Xeon).", "HSE06-D3(BJ) single point in our DFT code, with a search for lower electronic states (128 atoms): 13 s on one H200.", "ωB97M-V single point in our DFT code, with a search for lower electronic states, 2 runs (128 to 134 atoms): 30 to 34 s each on one H100.", "HSE06-D3(BJ) single point in our DFT code, with a search for lower electronic states (134 atoms): 20 s on one H100.", "search for a molecule's low forms with the learned potential OrbMol-v2 (6 atoms): 11 s on 8 vCPUs (AMD EPYC).", "r²SCAN+rVV10 relaxation of a molecule in our DFT code, with the learned potential OrbMol-v2 choosing the steps (6 atoms): 18 s on 16 vCPUs (AMD EPYC).", "r²SCAN+rVV10 single point of a molecule in our DFT code, with a search for lower electronic states (6 atoms): 41 s on 8 vCPUs (AMD EPYC).", "rev-vdW-DF2 single point of a molecule in our DFT code, with a search for lower electronic states (6 atoms): 25 s on 8 vCPUs (AMD EPYC).", "RPBE single point of a molecule in our DFT code, with a search for lower electronic states (6 atoms): 13 s on 8 vCPUs (AMD EPYC).", "HSE06-D3(BJ) single point of a molecule in our DFT code, with a search for lower electronic states (6 atoms): 25 s on 8 vCPUs (AMD EPYC).", "ωB97M-V single point of a molecule in our DFT code, with a search for lower electronic states (6 atoms): 85 s on 8 vCPUs (AMD EPYC)."]}